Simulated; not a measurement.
{"formula": "YAu3", "space_group": "Fm-3m", "property": "band gap", "method": {"name": "HSE06, without phonons or spin–orbit coupling", "program": "dft", "known_error": "In our tests HSE06 closed several narrow gaps, of up to 0.3 eV, and an optical one of 0.75 eV. A zero can also be false where the real crystal has a lower symmetry."}, "values": {"band_gap_eV": 0.0, "band_gap_with_spin_orbit_eV": null}, "structure": {"cell": {"a": 6.847}, "sites": [["Y", "4a", 0, 0, 0], ["Au", "4b", 0.5, 0.5, 0.5], ["Au", "8c", 0.25, 0.25, 0.25]], "relaxed_in": "r²SCAN", "starting_structure": "a guess, made by putting other elements into another crystal's structure, and relaxing or resizing it with learned potentials"}, "ground_state": {"method": "r²SCAN", "program": "dft", "energy_above_hull_meV_per_atom": 55, "band_gap_eV": 0.0, "band_gap_with_spin_orbit_eV": 0.0, "magnetic_order": "none"}, "notes_on_the_results": {"notes": ["HSE06 with spin–orbit coupling wasn't run, since so plain a metal would have no gap with it either.", "The remaining notes are on the crystal's structure and ground state.", "The crystal lies 55 meV per atom above another structure of this formula, one from the Materials Project in space group Pmmn."]}, "run_times": {"this_property": ["HSE06 single point with band energies (4 atoms, 6×6×6 k-mesh, bands at 4 k-points): 7 s on 16 vCPUs (AMD EPYC)."]}}